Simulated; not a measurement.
{"formula": "Sr3Pb3Cu3O8Cl", "space_group": "Pm", "property": "relaxed structure and formation energy", "method": {"name": "r²SCAN+rVV10", "program": "dft", "known_error": "On layered crystals in our tests, it missed measured formation enthalpies by 0.08 eV per atom and volumes by 1.9% on average. Its competing phases and elements may have used any of our builds. Put on one zero, their energies agreed within 0.13 meV per atom in nine of ten, but about one magnetic run in fifty ended in another state."}, "notes": ["A learned potential took the relaxation's first steps, and DFT finished it. No distortion of lower symmetry was looked for, except any that an order of spins or orbitals brings, so the crystal may be unstable against one.", "The values with spin–orbit coupling rest on a further run, with no atom moved and the spins started along c. All the others leave it out. In our tests on four compounds of Pb, formation energies lay 0.12 eV per atom below measured enthalpies on average without the coupling, and 0.03 below with it.", "The hull is built from a list of measured and predicted phases of these elements, in the same method. Most of those were relaxed by a learned potential and then loosely by DFT, which in a few left the potential's cell as it was.", "In our tests the cohesive energies of 22 transition metals missed by 0.4 eV per atom on average, and a compound carries its elements' errors in proportion.", "Without spin–orbit coupling, which lowers free atoms of Tl, Pb, Bi and Po, the cohesive energy is too high.", "The states at the Fermi level are averaged over about 0.1 eV.", "A label such as Sr1 counts that element's sites, in the structure's order.", "Our list of phases has no other structure of this formula, so none was compared.", "The relaxed crystal is itself among the listed phases, one from the Materials Project.", "r²SCAN binds monovalent Cu in oxides too weakly against divalent Cu and the metal, by about 0.1 eV for each Cu atom in our test against measurement. So it makes Cu₂O unstable against CuO and Cu, though the real one is stable.", "Without a U, r²SCAN+rVV10 can turn an insulating oxide or halide with moments into a metal.", "r²SCAN+rVV10 can give a metal moments that are too large, or that the real one lacks, and can choose the wrong order."], "values": {"formation_energy_eV_per_atom": -1.762, "energy_above_hull_meV_per_atom": 24, "cohesive_energy_eV_per_atom": 4.63, "band_gap_eV": 0.0, "states_at_fermi_level_per_eV_per_atom": 0.06, "unenhanced_sommerfeld_coefficient_mJ_per_K2_per_mol_of_atoms": 0.14, "density_g_per_cm3": 7.17, "volume_Å3_per_atom": 15.94, "magnetic_order": "antiferromagnetic", "kind_of_order_is_decided_in_this_method": true, "net_moment_μB_per_formula_unit": 0.0, "formation_energy_with_spin_orbit_eV_per_atom": -1.723, "band_gap_with_spin_orbit_eV": 0.0, "states_at_fermi_level_with_spin_orbit_per_eV_per_atom": 0.06, "dimensions_of_bonding": 2, "is_polar": true, "nearest_neighbours_Å": {"Cu–O": 1.84, "Pb–O": 2.12, "Sr–O": 2.46, "Sr–Cl": 3.14}, "neighbours": {"Sr1": "9 O at 2.51 to 2.84 Å", "Sr2": "4 O at 2.46 Å and 4 Cl at 3.14 Å", "Sr3": "9 O at 2.65 to 2.76 Å", "Pb1": "4 O at 2.38 Å [PbO₄, all to one side, with angles of 69, 107 and 108°]", "Pb2 and Pb3": "5 O (1 at 2.12 to 2.19, 2 at 2.46 and 2 at 2.98 Å) [distorted PbO₃ trigonal pyramid]", "Cu1": "2 O at 1.84 and 1.85 Å (180° apart)", "Cu2 and Cu3": "5 O (4 at 1.92 to 1.94 and 1 at 2.24 to 2.27 Å) [CuO₅ square pyramid]", "O1 and O4": "1 Cu at 1.84 to 1.85 Å, 4 Pb (2 at 2.46 and 2 at 2.98 Å) and 1 Sr at 2.51 to 2.65 Å", "O2 and O5": "2 Cu at 1.92 to 1.94 Å (165 to 166° apart), 2 Pb at 2.38 Å and 2 Sr at 2.81 to 2.84 Å", "O3 and O6": "2 Cu at 1.92 to 1.93 Å (169 to 170° apart) and 4 Sr at 2.46 to 2.71 Å", "O7 and O8": "1 Pb at 2.12 to 2.19 Å, 1 Cu at 2.24 to 2.27 Å (Pb–O–Cu 177°) and 4 Sr at 2.73 to 2.76 Å", "Cl": "4 Sr at 3.14 Å"}, "shortest_distances_of_other_pairs_Å": {"Pb–Cu": 3.16, "Sr–Cu": 3.2, "Sr–Sr": 3.45, "Pb–Pb": 3.46, "Sr–Pb": 3.48, "Cu–Cu": 3.81}, "lowest_mixture_of_other_formulas": [{"formula": "PbO", "space_group": "P4/nmm", "share_of_atoms": 0.333, "formation_energy_eV_per_atom": -1.271, "structure_is_from": "the Materials Project"}, {"formula": "SrCuO2", "space_group": "Cmcm", "share_of_atoms": 0.333, "formation_energy_eV_per_atom": -1.986, "structure_is_from": "the Materials Project"}, {"formula": "Sr3Cu2O4Cl2", "space_group": "I4/mmm", "share_of_atoms": 0.306, "formation_energy_eV_per_atom": -2.291, "structure_is_from": "Alexandria"}, {"formula": "Cu", "share_of_atoms": 0.028}], "energy_above_that_mixture_meV_per_atom": 24}, "structure": {"cell": {"a": 3.842, "b": 3.815, "c": 19.576, "beta": 90.95}, "sites": [["Sr", "1a", 0, 0, 0], ["Sr", "1a", 0.0329, 0, 0.378], ["Sr", "1a", 0.0487, 0, 0.5541], ["Pb", "1a", 0.0159, 0, 0.178], ["Pb", "1b", 0.5179, 0.5, 0.867], ["Pb", "1b", 0.5329, 0.5, 0.6902], ["Cu", "1a", 0.0263, 0, 0.7801], ["Cu", "1b", 0.5085, 0.5, 0.0932], ["Cu", "1b", 0.5405, 0.5, 0.4656], ["O", "1a", 0.1299, 0, 0.6887], ["O", "1a", 0.5099, 0, 0.1065], ["O", "1a", 0.5395, 0, 0.4564], ["O", "1a", 0.9228, 0, 0.8722], ["O", "1b", 0.0096, 0.5, 0.1056], ["O", "1b", 0.0398, 0.5, 0.4573], ["O", "1b", 0.496, 0.5, 0.9786], ["O", "1b", 0.5522, 0.5, 0.5818], ["Cl", "1b", 0.526, 0.5, 0.2962]], "relaxed_in": "r²SCAN+rVV10", "before_relaxation": {"source": "a calculated one from the Materials Project", "space_group": "Pm", "cell": {"a": 3.909, "b": 3.87, "c": 19.935, "beta": 90.88}, "sites": [["Sr", "1a", 0, 0, 0], ["Sr", "1a", 0.0156, 0, 0.3786], ["Sr", "1a", 0.0332, 0, 0.5549], ["Pb", "1a", 0.0217, 0, 0.1777], ["Pb", "1b", 0.5165, 0.5, 0.8676], ["Pb", "1b", 0.5196, 0.5, 0.6906], ["Cu", "1a", 0.0197, 0, 0.7811], ["Cu", "1b", 0.5129, 0.5, 0.094], ["Cu", "1b", 0.5223, 0.5, 0.4662], ["O", "1a", 0.1219, 0, 0.6901], ["O", "1a", 0.5147, 0, 0.1076], ["O", "1a", 0.5209, 0, 0.4562], ["O", "1a", 0.9167, 0, 0.8726], ["O", "1b", 0.0136, 0.5, 0.1056], ["O", "1b", 0.0218, 0.5, 0.4575], ["O", "1b", 0.4929, 0.5, 0.978], ["O", "1b", 0.537, 0.5, 0.5818], ["Cl", "1b", 0.5131, 0.5, 0.2987]]}}, "notes_on_the_results": {"notes": ["Through its 9 O, Sr1 shares faces with 4 Sr, 1 Pb and 4 Cu, edges with 4 Pb, and corners with 4 Sr, 4 Pb and 1 Cu. Through its 4 O and 4 Cl, Sr2 shares faces with 5 Sr, edges with 4 Cu, and corners with 8 Sr. Through its 9 O, Sr3 shares faces with 5 Sr and 4 Cu, edges with 4 Pb, and corners with 8 Sr and 1 Cu. Through its 4 O, Pb1 shares a face with 1 Sr, edges with 4 Cu, and corners with 4 Sr and 4 Pb (Pb–O–Pb 107 to 108°). Through their 5 O, Pb2 and Pb3 each share edges with 4 Sr and 4 Pb, and corners with 4 Pb (Pb–O–Pb 168 to 169°) and 5 Cu. Through its 2 O, Cu1 shares corners with 2 Sr and 8 Pb. Through its 5 O, Cu2 shares faces with 4 Sr, edges with 4 Pb, and corners with 1 Pb and 4 Cu (Cu–O–Cu 165 to 166°). Through its 5 O, Cu3 shares faces with 4 Sr, edges with 4 Sr, and corners with 1 Pb and 4 Cu (Cu–O–Cu 169 to 170°).", "The strongest bonds, judged by their lengths, form layers, and the shortest contact between those is Pb–Cl at 3.56 Å.", "The formation energy is relative to fcc Sr (ferromagnetic in r²SCAN+rVV10, unlike the real metal; the moments lower that metal by about 8 meV per Sr atom), fcc Pb, fcc Cu, O₂ molecules and Cl₂ molecules."]}, "run_times": {"relaxation_and_ground_state": ["The learned potential PET-MAD, first guess at the structure, which DFT may not use (18 atoms): 16 s on 4 vCPUs (AMD EPYC).", "r²SCAN+rVV10 single point (18 atoms, 30 k-points, spin-polarised): 62 s on 4 vCPUs (Intel Xeon).", "r²SCAN+rVV10 single point, 17 runs (light settings): from 13 s (18 atoms, 98 k-points) to 3.0 min (72 atoms, 32 k-points, spin-polarised) on 16 vCPUs, summing to 18 min.", "r²SCAN+rVV10 relaxation, 6 runs (spin-polarised): from 90 s (18 atoms, 320 k-points, 5 steps) to 3.0 min (36 atoms, 64 k-points, 7 steps) on 16 vCPUs (Intel Xeon), summing to 13 min.", "r²SCAN+rVV10 single point with band energies (36 atoms, 160 k-points, bands at 123 k-points, spin-polarised): 2.7 min on 16 vCPUs (AMD EPYC).", "r²SCAN+rVV10 single point with density of states (36 atoms, 36 k-points, 288-point k-mesh for the density of states, spin-polarised): 3.5 min on 16 vCPUs (Intel Xeon).", "r²SCAN+rVV10+SOC single point with density of states (36 atoms, 36 k-points, 288-point k-mesh for the density of states): 4.5 min on 16 vCPUs (Intel Xeon).", "Together these used 11 vCPU-hours."]}}